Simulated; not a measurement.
{"formula": "K2NaGaAs2", "space_group": "Ibam", "property": "Seebeck coefficient against doping and temperature", "of": {"carriers": "holes"}, "method": {"name": "Boltzmann equation at a constant relaxation time, on HSE06's bands with spin–orbit coupling, as our own script fitted them to its levels and r²SCAN's", "program": "The DFT code and BoltzTraP2 26.3.1", "known_error": "In our only tests with gaps over 1 eV in r²SCAN, on three oxides and TiCoSb, whose gaps reach 2.2 eV, it fell short of all 14 measured coefficients, typically by a third."}, "notes": ["BoltzTraP2 interpolated the bands from 177 k-points that symmetry leaves distinct, and misses further points near the edges by about 4 meV.", "Each mass is that of one parabolic band with as many holes and the same conductivity or Seebeck coefficient.", "While one sign of carrier conducts, the coefficient depends on how the relaxation time changes with energy, and not on its length. The second set of values has scattering in proportion to the density of states, which in doped crystals missed measurements by more, nearly always falling short, and sometimes had the wrong sign.", "Doping only moves the Fermi level in the static crystal's bands, which is crude at 10²¹ per cm³. Phonon drag and polarons are left out, and whether the crystal can be so doped or so heated isn't calculated.", "The remaining notes are on the crystal's structure and ground state.", "The gap in r²SCAN+rVV10 is typically 20 to 30% too narrow, by our tests."], "caution": "Some of these results are doubtful; see the notes after them.", "values": {"net_doping_per_cm3": [1e+18, 1e+19, 1e+20, 1e+21], "seebeck_coefficient_microvolt_per_K": {"300 K": [557, 360, 176, 72], "600 K": [682, 484, 292, 135], "900 K": [753, 555, 359, 180]}, "seebeck_coefficient_with_scattering_by_density_of_states_microvolt_per_K": {"300 K": [484, 288, 107, -15], "600 K": [595, 397, 203, 43], "900 K": [661, 469, 273, 101]}, "seebeck_coefficient_by_axis_microvolt_per_K": {"a": {"300 K": [550, 353, 167, 45], "600 K": [660, 462, 268, 108], "900 K": [728, 530, 334, 157]}, "b": {"300 K": [702, 508, 338, 126], "600 K": [781, 583, 384, 177], "900 K": [806, 608, 410, 208]}, "c": {"300 K": [564, 368, 188, 105], "600 K": [711, 514, 322, 163], "900 K": [781, 583, 387, 204]}}, "conductivity_over_relaxation_time_1e18_per_ohm_m_s": {"300 K": [0.024, 0.24, 2.1, 10], "600 K": [0.013, 0.13, 1.2, 8.5], "900 K": [0.0088, 0.088, 0.86, 7.1]}, "conductivity_over_relaxation_time_by_axis_1e18_per_ohm_m_s": {"a": {"300 K": [0.051, 0.5, 4.3, 17], "600 K": [0.024, 0.24, 2.2, 14], "900 K": [0.015, 0.15, 1.4, 11]}, "b": {"300 K": [0.0011, 0.011, 0.12, 2.4], "600 K": [0.0017, 0.017, 0.18, 1.9], "900 K": [0.0017, 0.017, 0.17, 1.6]}, "c": {"300 K": [0.02, 0.2, 1.7, 11], "600 K": [0.013, 0.13, 1.2, 9.9], "900 K": [0.0099, 0.099, 0.98, 8.8]}}, "undoped_seebeck_coefficient_microvolt_per_K": {"900 K": -804}, "undoped_seebeck_coefficient_with_scattering_by_density_of_states_microvolt_per_K": {"900 K": -888}, "undoped_seebeck_coefficient_by_axis_microvolt_per_K": {"a": {"900 K": -623}, "b": {"900 K": -964}, "c": {"900 K": -854}}, "undoped_conductivity_over_relaxation_time_1e18_per_ohm_m_s": {"900 K": 0.00026}, "undoped_conductivity_over_relaxation_time_by_axis_1e18_per_ohm_m_s": {"a": {"900 K": 0.00027}, "b": {"900 K": 0.0002}, "c": {"900 K": 0.00032}}, "undoped_carriers_of_each_sign_per_cm3": {"900 K": 3400000000000000.0}, "fermi_level_below_the_valence_band_top_eV": {"300 K": [-0.11, -0.05, 0.02, 0.13], "600 K": [-0.29, -0.17, -0.05, 0.09], "900 K": [-0.51, -0.33, -0.15, 0.05]}, "conductivity_mass_in_electron_masses": {"300 K": [1.2, 1.2, 1.4, 2.8], "600 K": [2.2, 2.2, 2.3, 3.3], "900 K": [3.2, 3.2, 3.3, 4.0]}, "seebeck_mass_in_electron_masses": {"300 K": [1.6, 1.6, 1.7, 2.5], "600 K": [2.2, 2.2, 2.2, 2.6], "900 K": [2.5, 2.5, 2.5, 2.7]}, "highest_power_factor_over_relaxation_time_1e10_W_per_m_K2_s": {"300 K": 6.4, "600 K": 16, "900 K": 23}, "doping_at_that_power_factor_per_cm3": {"300 K": 1e+20, "600 K": 8e+20, "900 K": 1e+21}, "seebeck_coefficient_at_that_power_factor_microvolt_per_K": {"300 K": 163, "600 K": 150, "900 K": 180}, "gap_of_these_bands_eV": 1.65}, "structure": {"cell": {"a": 6.671, "b": 14.743, "c": 6.535}, "sites": [["K", "8j", 0.2401, 0.1727, 0], ["Na", "4a", 0, 0, 0.25], ["Ga", "4b", 0.5, 0, 0.25], ["As", "8j", 0.2032, 0.4046, 0]], "relaxed_in": "r²SCAN+rVV10", "starting_structure": "a measured one from the Crystallography Open Database"}, "ground_state": {"method": "r²SCAN+rVV10", "program": "dft", "energy_above_hull_meV_per_atom": 0, "magnetic_order": "none"}, "notes_on_the_results": {"notes": ["The bands are r²SCAN's, corrected by a fit to HSE06's own levels at 36 k-points. Near the edges the fit misses a point that is left out of it by about 4 meV, on average.", "The bands have a gap of 1.65 eV, against a gap of 1.46 eV in r²SCAN with spin–orbit coupling.", "Within 0.3 eV of their top, the valence bands have maxima at Γ (one valley), at a point near k = (0.28, 0.02, 0) (2 valleys, 0.10 eV lower), at Γ (one valley, 0.16 eV lower) and at a point near k = (0, 0, 0.33) (2 valleys, 0.23 eV lower). Here k is in the reciprocal axes of the conventional cell. Valleys with a barrier of under 15 meV between them count as one.", "The undoped values hang on the gap, and the coefficient above all on the assumption that electrons and holes have the same relaxation time. At 900 K they hold only for a perfect crystal, since a real one's defects can outnumber so few carriers. At 900 K the coefficient can be tens of μV/K off, since the sums count no state over 18 kT from the Fermi level. At 300 and 600 K the gap is too wide for the sums to give them.", "The values without an axis are for grains of all orientations side by side. It can conduct under 5% as well along b as it does at best, so the coefficient there is of little use.", "The highest power factor is sought among the dopings of 10¹⁷ to 10²¹ per cm³ that give the coefficient the carriers' own sign, and leave the Fermi level within 0.5 eV of the gap. At 900 K it is still rising at one of those limits."]}, "run_times": {"this_property": ["r²SCAN single point, 2 runs (12 atoms): 12 s (32 k-points) and 17 s (128 k-points) on 4 vCPUs (AMD EPYC).", "r²SCAN single point with band energies (12 atoms, 32 k-points, bands at 60 k-points): 8 s on 16 vCPUs (AMD EPYC).", "r²SCAN single point with band energies (12 atoms, 32 k-points, bands at 19 k-points): 10 s on 4 vCPUs (AMD EPYC).", "r²SCAN+SOC single point with band energies, 9 runs (12 atoms, 32 k-points): from 5 s (bands at 5 k-points) to 43 s (bands at 94 k-points) on 16 vCPUs, summing to 2.9 min.", "Gaussian-process model of a hybrid's correction to the bands, 3 runs: 1 s each on 4 vCPUs (AMD EPYC), summing to 3 s.", "HSE06+SOC single point with band energies, 3 runs (12 atoms, 16 k-points, light settings): from 57 s (bands at 12 k-points) to 2.5 min (bands at 9 k-points) on 16 vCPUs, summing to 5.2 min.", "BoltzTraP2, band interpolation and Boltzmann transport (12 atoms, 9 bands, 177 irreducible k-points): 6 s on 4 vCPUs (AMD EPYC).", "BoltzTraP2, band interpolation and search for valleys (12 atoms, 9 bands, 177 irreducible k-points): 5 s on 4 vCPUs (AMD EPYC).", "Together these used 2.2 vCPU-hours."]}}